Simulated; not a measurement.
{"formula": "CaLaMgNbO6", "space_group": "Cm", "property": "Pockels effect", "method": {"name": "r²SCAN perturbation theory for χ⁽²⁾, the Raman tensors, the Born charges and the vibrations at Γ, in a clamped cell at 0 K and at low optical frequency", "program": "The DFT code, with our own scripts for combining those by Veithen, Gonze and Ghosez's formula", "known_error": "In our tests on ten bulk crystals with gaps over 1.5 eV in r²SCAN, a main entry was typically 16% from the measured one and 0.6 to 1.3 times it, but three or four times off against films of AlN and GaN, and other entries were rougher."}, "notes": ["r is in Voigt's notation, with x along a, y along b and z normal to both. Symmetry gives the entries that aren't listed, and all change sign in the inverted crystal.", "Each largest value is over all polarisations of the light and directions of the field. The field's sense, which isn't given, is the one that makes r positive, and its parts' signs follow that.", "A field E changes the refractive index n by −n³rE/2.", "The electrons' and the ions' parts are given for the six largest entries only.", "The remaining notes are on the crystal's structure and ground state.", "In a wide-gap oxide of Ti, V, Nb, Ta, Mo or W, the gap in r²SCAN is typically 0 to 15% below the measured edge of absorption, by our tests."], "values": {"largest_r_pm_per_V": 10.5, "largest_n3r_pm_per_V": 93.9, "largest_n3r_over_the_permittivity_along_the_field_pm_per_V": 2.08, "of_the_largest_r": {"light_polarised": "at θ = 74° from z and φ = 48° from x", "field": "at θ = 78° from z and φ = 74° from x", "electrons_part_pm_per_V": 0.77, "ions_part_pm_per_V": 9.71, "clamped_permittivity_along_the_field": 55.5, "vibrations_that_give_most": [{"frequency_cm-1": 77, "part_pm_per_V": 5.8, "kinetic_energy": "67% on O and 30% on Ca"}, {"frequency_cm-1": 99, "part_pm_per_V": 1.46, "kinetic_energy": "70% on O, 15% on Ca and 14% on La"}]}, "of_the_largest_n3r_over_the_permittivity": {"light_polarised": "at θ = 71° from z and φ = 50° from x", "field": "at θ = 85° from z and φ = 30° from x", "refractive_index": 2.077, "r_pm_per_V": 7.56, "electrons_part_pm_per_V": 0.72, "ions_part_pm_per_V": 6.84, "clamped_permittivity_along_the_field": 32.5, "vibrations_that_give_most": [{"frequency_cm-1": 77, "part_pm_per_V": 3.02, "kinetic_energy": "67% on O and 30% on Ca"}, {"frequency_cm-1": 147, "part_pm_per_V": 1.26, "kinetic_energy": "62% on La, 21% on O and 11% on Nb"}]}, "r_pm_per_V": {"r62": -9.08, "r42": -3.86, "r21": -3.13, "r33": 3.1, "r23": -2.86, "r51": -2.81, "r13": -2.12, "r31": 0.96, "r11": -0.8, "r53": 0.01}, "electrons_parts_pm_per_V": {"r62": -0.57, "r42": -0.29, "r21": -0.58, "r33": 0.46, "r23": -0.29, "r51": -0.41}, "ions_parts_pm_per_V": {"r62": -8.51, "r42": -3.57, "r21": -2.55, "r33": 2.64, "r23": -2.57, "r51": -2.4}, "refractive_indices_for_light_polarised": {"along b": 2.074, "at θ = 70° from z and φ = 0° from x": 2.081, "at θ = 20° from z and φ = 180° from x": 2.113}}, "structure": {"cell": {"a": 9.667, "b": 5.579, "c": 5.591, "beta": 125.25}, "sites": [["Ca", "2a", 0, 0, 0], ["La", "2a", 0.4983, 0, 0.4675], ["Mg", "2a", 0.7498, 0, 0.2305], ["Nb", "2a", 0.248, 0, 0.7293], ["O", "2a", 0.0082, 0, 0.5885], ["O", "2a", 0.4931, 0, 0.8812], ["O", "4b", 0.1979, 0.2443, 0.4315], ["O", "4b", 0.3032, 0.2488, 0.0255]], "relaxed_in": "r²SCAN", "starting_structure": "a calculated one from the Alexandria database"}, "ground_state": {"method": "r²SCAN", "program": "dft", "energy_above_hull_meV_per_atom": 6, "magnetic_order": "none"}, "notes_on_the_results": {"notes": ["The electrons' response keeps r²SCAN's own gap, which is about 4.2 eV on its k-mesh, though a mesh can miss the band edges. The cell is clamped, as above its acoustic resonances, so the part that a piezoelectric strain adds is left out.", "The product n³r is largest for about the same light and field as r."]}, "run_times": {"this_property": ["r²SCAN DFPT Raman tensors and χ⁽²⁾ with their ground state (10 atoms, 3×3×3 k-mesh, 5×5×5 k-mesh for the density and further k-points of its own for the field's response): 46 s on 16 vCPUs (AMD EPYC).", "r²SCAN DFPT Γ-point phonons, permittivity and Born charges with their ground state (10 atoms, 4×4×4 k-mesh, further k-points of its own for the field's response): 22 s on 16 vCPUs (Intel Xeon).", "r²SCAN DFPT Γ-point phonons with their ground state (10 atoms, 300 k-points): 31 s on 16 vCPUs (AMD EPYC).", "Together these used 26 vCPU-minutes."]}}